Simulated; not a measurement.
{"formula": "C2H3BF4LiN", "space_group": "P2_1/c", "property": "Bader charges", "method": {"name": "r²SCAN+rVV10, with Bader's analysis of the density", "program": "our DFT code", "known_error": "In our tests on over 100 crystals, our DFT code's and VASP's mean charges of an element differed by 0.01 e in the median, and by about 0.3 e at most, in perchlorates, where our DFT code's match a calculation with all the electrons."}, "notes": ["Sites are numbered by element in the order of the structure's list, and are given only where an element's atoms differ by 0.05 e or more.", "A Bader charge is not an oxidation state: in a salt it's usually smaller, and in an alloy it also counts how the atoms share the space.", "Our own script averages the atoms' charges, and gives any maximum of the density on a bond between two like atoms of a non-metal or metalloid to those atoms.", "The remaining notes are on the crystal's structure and ground state.", "The gap in r²SCAN+rVV10 is typically 20 to 30% too narrow, by our tests."], "values": {"mean_charges_e": {"Li": 0.92, "B": 2.52, "C": 0.54, "N": -1.41, "H": 0.12, "F": -0.87}, "charges_of_unlike_sites_e": {"C1": 1.0, "C2": 0.09}, "mean_basin_volumes_Å3": {"Li": 3.1, "B": 1.0, "C": 9.5, "N": 22.9, "H": 6.0, "F": 15.9}}, "structure": {"cell": {"a": 7.588, "b": 8.522, "c": 8.064, "beta": 97.06}, "sites": [["Li", "4e", 0.0885, 0.1116, 0.2662], ["B", "4e", 0.2011, 0.0812, 0.6426], ["C", "4e", 0.2857, 0.6139, 0.5453], ["C", "4e", 0.3851, 0.7255, 0.4606], ["N", "4e", 0.2071, 0.5246, 0.6143], ["H", "4e", 0.2946, 0.7011, 0.8788], ["H", "4e", 0.4738, 0.6631, 0.3867], ["H", "4e", 0.4648, 0.7012, 0.0518], ["F", "4e", 0.067, 0.1885, 0.6739], ["F", "4e", 0.1385, 0.5712, 0.1724], ["F", "4e", 0.2283, 0.0928, 0.4735], ["F", "4e", 0.3562, 0.1111, 0.7444]], "relaxed_in": "r²SCAN+rVV10", "starting_structure": "a measured one from the Crystallography Open Database"}, "ground_state": {"method": "r²SCAN+rVV10", "program": "our DFT code", "energy_above_hull_meV_per_atom": 178, "magnetic_order": "none"}, "notes_on_the_results": {"notes": ["The remaining notes are on the crystal's structure and ground state.", "Its volume ends 9% smaller than in the measured structure from which it began. The calculation leaves out thermal and zero-point expansion."]}, "run_times": {"this_property": ["Our DFT code, r²SCAN+rVV10 single point with Bader charges (48 atoms, 90 k-points): 41 s on 16 vCPUs (AMD EPYC)."]}}